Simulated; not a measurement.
{"series": "F adatoms on faces of Ni", "what_changes": "the face", "about": "These values are gathered from the members' own records, and the series may have further members that aren't given here. A pair of members is compared in the methods that have both. The methods disagree on it if two put it in opposite orders, each by more than any stated margin, and it's otherwise too close to tell if one is within that margin. Signs are counted likewise. A percentage is null where the mean size is within the margin. Agreement between methods doesn't show that they're right.", "quantities": [{"quantity": "barrier for hopping, in the easiest direction, in eV", "methods_and_checks": ["Plane-wave PAW in the DFT code. Sites and paths were searched on a learned potential that was corrected to each member's first method, and were converged in every semilocal one, while any hybrid's values are single points. A barrier for hopping is the highest saddle on the lowest route that was found from the adatom's lowest site to a copy of it, less that site's energy. On flat faces, mostly of metals, r²SCAN+rVV10's barriers have a median error of 26% against 87 measurements, which misses our mark of 20%."], "members": [{"member": "Ni(100)", "RPBE": 0.15, "r²SCAN+rVV10": 0.046}, {"member": "Ni(111)", "RPBE": 0.11, "r²SCAN+rVV10": 0.212}], "agreement": {"margin": 0.02, "r²SCAN+rVV10 against RPBE": {"on_each_member's_sign": {"agree": 2, "disagree": 0}, "on_each_pair's_order": {"agree": 0, "disagree": 1}, "mean_difference": -0.001, "mean_absolute_difference_as_percent_of_the_mean_size": 79.2, "mean_absolute_difference_in_changes_between_members_as_percent_of_their_mean_size": 515.0}}}, {"quantity": "adsorption energy, in eV", "methods_and_checks": ["Plane-wave PAW in the DFT code. Sites and paths were searched on a learned potential that was corrected to each member's first method, and were converged in every semilocal one, while any hybrid's values are single points. An adsorption energy is from the clean slab and the free atom, and is negative where the atom binds. Against 26 measured adsorption energies of metal atoms, nearly all on metals, r²SCAN+rVV10's median error is 26% (0.53 eV; always guessing the measured median gives 15%), and it binds too strongly in 21. That misses our mark of 10%."], "members": [{"member": "Ni(100)", "RPBE": -3.903, "r²SCAN+rVV10": -4.509}, {"member": "Ni(111)", "RPBE": -3.694, "r²SCAN+rVV10": -4.346}], "agreement": {"margin": 0.02, "r²SCAN+rVV10 against RPBE": {"on_each_member's_sign": {"agree": 2, "disagree": 0}, "on_each_pair's_order": {"agree": 1, "disagree": 0}, "mean_difference": -0.629, "mean_absolute_difference_as_percent_of_the_mean_size": 16.6, "mean_absolute_difference_in_changes_between_members_as_percent_of_their_mean_size": 22.0}}}]}